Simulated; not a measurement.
{"formula": "NiMn4O8", "space_group": "C2/m", "property": "infrared spectrum", "method": {"name": "r²SCAN+U (U = 2.4 eV on Ni and 1.7 eV on Mn), from the harmonic vibrations at Γ and the Born charges, with those charges from Berry phases, and with the electronic permittivity in HSE06", "program": "dft", "known_error": "In our tests of r²SCAN on 200 measured infrared and Raman lines of 41 crystals, half of the frequencies were within 1.6% and nine in ten within 7%, soft ones worst, but no intensity was compared with a measurement; none of those tests was on a magnet."}, "notes": ["In our tests HSE06's electronic permittivity was 5% below the measured one in MnO, and 7 to 25% below PBEsol+U's in four oxides.", "By symmetry, the optical modes are 10Ag + 8Bg, seen in Raman spectra alone; and 7Au + 11Bu, seen in infrared spectra alone.", "Only a few kinds of bond are examined in naming a mode's motion, so it may also stretch others.", "The lines are at their harmonic, transverse frequencies. Stability away from Γ wasn't calculated. Intensities are areas, averaged over directions and for a mole of the formula as it's written. A relative one has the largest as 100, and is null where symmetry forbids the line. Brackets give the direction of the field that is absorbed. Only the main shares of the kinetic energy are given.", "The remaining notes are on the crystal's structure and ground state.", "In our tests on oxides, the gap in r²SCAN with a U missed measured ones by 0.5 eV on average, and was about as often too wide as too narrow.", "r²SCAN+U can choose the wrong magnetic order, or give one to a crystal that really has none."], "caution": "The crystal's structure or ground state is in some doubt; see the notes after the results.", "values": {"infrared_active_lines": 18, "strongest_line_cm-1": 425, "its_intensity_km_per_mol": 3311, "total_intensity_km_per_mol": 10492, "highest_polar_longitudinal_frequency_cm-1": 723, "lines": [{"frequency_cm-1": 125, "symmetry": "Bg", "relative_intensity": null, "raman_active": true, "kinetic_energy": "Mn 99%"}, {"frequency_cm-1": 136, "symmetry": "Bu (⊥ b)", "relative_intensity": 2, "raman_active": false, "kinetic_energy": "Mn 79%"}, {"frequency_cm-1": 182, "symmetry": "Au (∥ b)", "relative_intensity": 1, "raman_active": false, "kinetic_energy": "Ni 70%, Mn 23%"}, {"frequency_cm-1": 183, "symmetry": "Bu (⊥ b)", "relative_intensity": 0, "raman_active": false, "kinetic_energy": "Ni 76%, Mn 20%"}, {"frequency_cm-1": 235, "symmetry": "Au (∥ b)", "relative_intensity": 0, "raman_active": false, "kinetic_energy": "Mn 75%"}, {"frequency_cm-1": 252, "symmetry": "Bg", "relative_intensity": null, "raman_active": true, "kinetic_energy": "Mn 86%"}, {"frequency_cm-1": 260, "symmetry": "Ag", "relative_intensity": null, "raman_active": true, "kinetic_energy": "Mn 75%, O 25%"}, {"frequency_cm-1": 276, "symmetry": "Ag", "relative_intensity": null, "raman_active": true, "kinetic_energy": "Mn 88%"}, {"frequency_cm-1": 288, "symmetry": "Bu (⊥ b)", "relative_intensity": 7, "raman_active": false, "kinetic_energy": "Mn 54%, O 43%"}, {"frequency_cm-1": 315, "symmetry": "Bu (⊥ b)", "relative_intensity": 8, "raman_active": false, "kinetic_energy": "Ni 73%"}, {"frequency_cm-1": 351, "symmetry": "Ag", "relative_intensity": null, "raman_active": true, "kinetic_energy": "O 99%"}, {"frequency_cm-1": 361, "symmetry": "Au (∥ b)", "relative_intensity": 0, "raman_active": false, "kinetic_energy": "O 97%"}, {"frequency_cm-1": 372, "symmetry": "Bg", "relative_intensity": null, "raman_active": true, "kinetic_energy": "O 100%"}, {"frequency_cm-1": 394, "symmetry": "Ag", "relative_intensity": null, "raman_active": true, "kinetic_energy": "Mn 56%, O 44%"}, {"frequency_cm-1": 413, "symmetry": "Bu (⊥ b)", "relative_intensity": 17, "raman_active": false, "kinetic_energy": "O 94%"}, {"frequency_cm-1": 420, "symmetry": "Bg", "relative_intensity": null, "raman_active": true, "kinetic_energy": "Mn 69%, O 31%"}, {"frequency_cm-1": 425, "symmetry": "Au (∥ b)", "relative_intensity": 100, "raman_active": false, "kinetic_energy": "O 79%, Mn 18%", "motion": "stretches Mn–O"}, {"frequency_cm-1": 434, "symmetry": "Ag", "relative_intensity": null, "raman_active": true, "kinetic_energy": "O 86%"}, {"frequency_cm-1": 452, "symmetry": "Bg", "relative_intensity": null, "raman_active": true, "kinetic_energy": "O 99%", "motion": "stretches Mn–O"}, {"frequency_cm-1": 464, "symmetry": "Bu (⊥ b)", "relative_intensity": 23, "raman_active": false, "kinetic_energy": "O 75%, Mn 22%"}, {"frequency_cm-1": 474, "symmetry": "Au (∥ b)", "relative_intensity": 30, "raman_active": false, "kinetic_energy": "O 94%", "motion": "stretches Mn–O"}, {"frequency_cm-1": 483, "symmetry": "Bu (⊥ b)", "relative_intensity": 3, "raman_active": false, "kinetic_energy": "O 94%"}, {"frequency_cm-1": 484, "symmetry": "Bg", "relative_intensity": null, "raman_active": true, "kinetic_energy": "O 98%", "motion": "stretches Mn–O"}, {"frequency_cm-1": 494, "symmetry": "Ag", "relative_intensity": null, "raman_active": true, "kinetic_energy": "O 84%, Mn 16%", "motion": "stretches Mn–O"}, {"frequency_cm-1": 549, "symmetry": "Bu (⊥ b)", "relative_intensity": 46, "raman_active": false, "kinetic_energy": "O 86%", "motion": "stretches Mn–O"}, {"frequency_cm-1": 551, "symmetry": "Ag", "relative_intensity": null, "raman_active": true, "kinetic_energy": "O 75%, Mn 25%", "motion": "stretches Mn–O"}, {"frequency_cm-1": 555, "symmetry": "Au (∥ b)", "relative_intensity": 41, "raman_active": false, "kinetic_energy": "O 77%, Mn 23%", "motion": "stretches Mn–O"}, {"frequency_cm-1": 560, "symmetry": "Bg", "relative_intensity": null, "raman_active": true, "kinetic_energy": "O 75%, Mn 25%", "motion": "stretches Mn–O"}, {"frequency_cm-1": 579, "symmetry": "Ag", "relative_intensity": null, "raman_active": true, "kinetic_energy": "O 82%, Mn 18%", "motion": "stretches Mn–O"}, {"frequency_cm-1": 582, "symmetry": "Bu (⊥ b)", "relative_intensity": 18, "raman_active": false, "kinetic_energy": "O 66%, Mn 33%", "motion": "stretches Mn–O"}, {"frequency_cm-1": 583, "symmetry": "Bg", "relative_intensity": null, "raman_active": true, "kinetic_energy": "O 83%, Mn 17%", "motion": "stretches Mn–O"}, {"frequency_cm-1": 605, "symmetry": "Bu (⊥ b)", "relative_intensity": 8, "raman_active": false, "kinetic_energy": "O 62%, Mn 37%", "motion": "stretches Mn–O"}, {"frequency_cm-1": 612, "symmetry": "Au (∥ b)", "relative_intensity": 0, "raman_active": false, "kinetic_energy": "O 100%", "motion": "stretches Mn–O"}, {"frequency_cm-1": 616, "symmetry": "Ag", "relative_intensity": null, "raman_active": true, "kinetic_energy": "O 99%", "motion": "stretches Mn–O"}, {"frequency_cm-1": 620, "symmetry": "Bu (⊥ b)", "relative_intensity": 11, "raman_active": false, "kinetic_energy": "O 91%", "motion": "stretches Mn–O"}, {"frequency_cm-1": 646, "symmetry": "Ag", "relative_intensity": null, "raman_active": true, "kinetic_energy": "O 95%", "motion": "stretches Mn–O"}]}, "structure": {"cell": {"a": 9.719, "b": 5.674, "c": 6.759, "beta": 128.57}, "sites": [["Ni", "2a", 0, 0, 0], ["Mn", "4h", 0, 0.2521, 0.5], ["Mn", "4i", 0.2714, 0, 0.0047], ["O", "4i", 0.0196, 0, 0.7073], ["O", "4i", 0.4997, 0, 0.6912], ["O", "8j", 0.2074, 0.2308, 0.1422]], "relaxed_in": "r²SCAN+U (U = 2.4 eV on Ni and 1.7 eV on Mn)", "starting_structure": "a calculated one from the Alexandria database"}, "ground_state": {"method": "r²SCAN+U", "program": "dft", "energy_above_hull_meV_per_atom": 61, "magnetic_order": "ferrimagnetic"}, "notes_on_the_results": {"notes": ["The Born charges, as means over directions and each element's atoms, are 2.01 for Ni, 3.53 for Mn and −2.01 for O. A line's dipole needn't follow from the mean Born charges, since their principal values run from 1.30 to 3.28 for Ni, from 1.16 to 5.82 for Mn and from −3.37 to −0.73 for O.", "The remaining notes are on the crystal's structure and ground state.", "Learned potentials relaxed some other structures of this formula and put them higher, and DFT didn't calculate them, so one may still be lower."]}, "run_times": {"this_property": ["r²SCAN+U finite-difference Γ-point phonons with their ground state (13 atoms, 100 k-points, spin-polarised): 2.7 min on 16 vCPUs (AMD EPYC).", "r²SCAN+U single point with Berry-phase polarisation, 8 runs (13 atoms, 5×5×5 k-mesh, spin-polarised): 21 to 33 s each on 4 vCPUs (AMD EPYC), summing to 3.7 min.", "r²SCAN+U single point with Berry-phase polarisation, 16 runs (13 atoms, 5×5×5 k-mesh, spin-polarised): 15 to 21 s each on 16 vCPUs (AMD EPYC), summing to 4.6 min.", "HSE06 single point (13 atoms, 36 k-points, spin-polarised): 1.7 min on 16 vCPUs (AMD EPYC).", "HSE06 DFPT permittivity and Born charges with their ground state (13 atoms, 36 k-points, further k-points of its own for the field's response, spin-polarised): 6.1 min on 16 vCPUs (AMD EPYC).", "Together these used 4.3 vCPU-hours."]}}